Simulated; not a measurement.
{"formula": "Rb2BaNb2O7", "space_group": "C2/m", "property": "Bader charges", "method": {"name": "r²SCAN, with Bader's analysis of the density", "program": "our DFT code", "known_error": "In our tests on over 100 crystals, our DFT code's and VASP's mean charges of an element differed by 0.01 e in the median, and by about 0.3 e at most, in perchlorates, where our DFT code's match a calculation with all the electrons."}, "notes": ["Sites are numbered by element in the order of the structure's list, and are given only where an element's atoms differ by 0.05 e or more.", "A Bader charge is not an oxidation state: in a salt it's usually smaller, and in an alloy it also counts how the atoms share the space.", "Our own script averages the atoms' charges, and gives any maximum of the density on a bond between two like atoms of a non-metal or metalloid to those atoms.", "The remaining notes are on the crystal's structure and ground state.", "The gap in r²SCAN is typically 20 to 30% too narrow, by our tests."], "values": {"mean_charges_e": {"Rb": 0.85, "Ba": 1.59, "Nb": 2.82, "O": -1.28}, "charges_of_unlike_sites_e": {"O1": -1.37, "O2": -1.21, "O3": -1.29}, "mean_basin_volumes_Å3": {"Rb": 24.5, "Ba": 20.8, "Nb": 9.1, "O": 14.0}}, "structure": {"cell": {"a": 5.737, "b": 5.732, "c": 11.656, "beta": 104.03}, "sites": [["Rb", "4i", 0.1939, 0, 0.3838], ["Ba", "2a", 0, 0, 0], ["Nb", "4i", 0.3934, 0, 0.8094], ["O", "2b", 0, 0.5, 0], ["O", "4i", 0.3278, 0, 0.6472], ["O", "8j", 0.1669, 0.2496, 0.823]], "relaxed_in": "r²SCAN", "starting_structure": "a calculated one from the Open Quantum Materials Database"}, "ground_state": {"method": "r²SCAN", "program": "our DFT code", "energy_above_hull_meV_per_atom": 0, "magnetic_order": "none"}, "run_times": {"this_property": ["Our DFT code, r²SCAN single point with Bader charges (12 atoms, 243 k-points): 33 s on 4 vCPUs (Intel Xeon)."]}}